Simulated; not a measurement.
{"formula": "Sr2O(CN2)", "space_group": "R-3m", "property": "point defect", "of": {"defect": "O vacancy"}, "method": {"name": "DD-RSH-CAM supercell at one k-point, with the atoms held where r²SCAN left them after a search in PBEsol, and corrected for its size", "program": "VASP 6.6.1, with our DFT code for the band gap and the permittivities, and pydefect 0.10.1 for the correction", "known_error": "Seven anion vacancies' levels were 0.2 eV from measured ones on average."}, "notes": ["Charges from +2 to 0 were calculated, in a supercell of 48 atoms whose images lie 9.9 Å apart. There, at one mean-value k-point, away from Γ, VASP relaxed six defect structures with PBEsol, and then, with r²SCAN, the best at each charge that the defect held. A relaxation stops, often at its first step in the second functional, once it is predicted to gain under 4 meV more in the first or 8 meV in the second, and that gain is counted. One that runs out of steps may have up to 50 meV left. The size correction (after Kumagai and Oba) uses a static permittivity of 10.6 to 11.8 by axis.", "In our tests on nine oxides of Zn, Cd or main-group metals, DD-RSH-CAM's gap was always wider than the measured one, by 0.7 eV on average. So this gap may be too wide, and levels may lie nearer one edge or both than is given.", "The remaining notes are on the crystal's structure and ground state.", "The gap in r²SCAN is typically 20 to 30% too narrow, by our tests."], "caution": "Some of these results are doubtful; see the notes after them.", "values": {"host_band_gap_eV": 6.39, "stable_charges": [2, 1, 0], "further_charges_may_be_stable": true, "transition_levels": [{"charges": "+2/+1", "above_valence_band_eV": 2.64, "below_conduction_band_eV": 3.75}, {"charges": "+1/0", "above_valence_band_eV": 4.18, "below_conduction_band_eV": 2.21}]}, "structure": {"cell": {"a": 3.806, "c": 24.217}, "sites": [["Sr", "6c", 0, 0, 0.2268], ["C", "3a", 0, 0, 0], ["O", "3b", 0, 0, 0.5], ["N", "6c", 0, 0, 0.0507]], "relaxed_in": "r²SCAN", "starting_structure": "a calculated one, made by putting other elements into a structure from the Materials Project or the Crystallography Open Database and relaxing it with the learned potential PET-OMat"}, "ground_state": {"method": "r²SCAN", "program": "our DFT code", "energy_above_hull_meV_per_atom": 27, "magnetic_order": "none"}, "notes_on_the_results": {"notes": ["VASP then ran DD-RSH-CAM on three of the defect's structures and on the perfect cell, with the atoms held. Those are the states that were stable in r²SCAN or might become so, and the hybrid hasn't tested any other charge. The valence-band top is the perfect cell's highest level, moved by r²SCAN's step from its k-point to the true top, and the gap of 6.4 eV is DD-RSH-CAM's by our DFT code. DD-RSH-CAM's share of exact exchange falls from 100% at short range to 31% at long range, which is the inverse of the crystal's electronic permittivity, and is half way between at 0.4 Å.", "As the Fermi level rises through the gap, the defect's charge goes from +2 to +1, then 0. (+2/+1) lies 2.64 eV above the valence-band top and 3.75 eV below the conduction-band bottom. (+1/0) lies 4.18 eV above the valence-band top and 2.21 eV below the conduction-band bottom. No negative state was found to be stable in the gap.", "Counting from the valence-band top, the study from r²SCAN's energies, in HSE06's gap of 4.9 eV, has (+2/+1) at 1.72 eV; (+1/0) at 3.31 eV. That puts (+2/+1) 3.20 eV and (+1/0) 1.60 eV below HSE06's conduction-band bottom.", "At a charge of +2, its 6 nearest Sr (at first 2.64 Å away) move about 0.3 Å outwards. At a charge of +1, with one unpaired electron and 68% of the atoms' spin on six Sr, its 6 nearest Sr (at first 2.64 Å away) move about 0.2 Å outwards. At a charge of 0, its 6 nearest Sr (at first 2.64 Å away) move about 0.1 Å outwards.", "No run was made at a negative charge, since the search stops where PBEsol shows no level of the defect's own for more electrons, so such a state isn't ruled out.", "The study in r²SCAN has these doubts, which the hybrid hasn't tested. With the Fermi level at the conduction-band bottom, N on O's site and a distant vacancy of N together cost 1.2 eV less, so there this vacancy may turn into such a pair."]}, "run_times": {"this_property": ["Our DFT code, r²SCAN DFPT permittivity and Born charges with their ground state (6 atoms, 100 k-points, further k-points of its own for the field's response): 15 s on 4 vCPUs (AMD EPYC).", "Our DFT code, RPA@r²SCAN dielectric matrix at one q-point with its ground state (6 atoms, 4 k-points, 909 empty bands, 150 eV screening cutoff): 6 s on 16 vCPUs (Intel Xeon).", "Our DFT code, DD-RSH-CAM single point (6 atoms, 50 k-points): 12 s on 16 vCPUs (Intel Xeon).", "Our DFT code, DD-RSH-CAM's screened stand-in single point with band energies (6 atoms, 50 k-points, bands at 2 k-points): 12 s on 16 vCPUs (AMD EPYC).", "Our DFT code, r²SCAN single point (6 atoms, 100 k-points): 4 s on 4 vCPUs (AMD EPYC).", "Our DFT code, HSE06 single point with band energies (6 atoms, 50 k-points, bands at 2 k-points): 16 s on 16 vCPUs (AMD EPYC).", "Our DFT code, r²SCAN single point with band energies (6 atoms, 256 k-points, bands at 4 k-points): 6 s on 4 vCPUs (AMD EPYC).", "Our DFT code, r²SCAN DFPT Γ-point phonons, permittivity and Born charges with their ground state (6 atoms, 100 k-points, further k-points of its own for the field's response): 22 s on 4 vCPUs (AMD EPYC).", "pydefect, finite-size charge corrections, 8 runs: 2 s each on 4 vCPUs, summing to 16 s.", "Its runs, timed or not, include those on the perfect crystal, and the semilocal search for the defect's structures."]}}